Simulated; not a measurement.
{"formula": "FrHS2O6F2", "space_group": "C2/c", "property": "band gap", "method": {"name": "HSE06, without phonons or spin–orbit coupling, but for the values that name the coupling", "program": "dft"}, "notes": ["The change that spin–orbit coupling makes to the gap is from HSE06 made self-consistent with it.", "The remaining notes are on the crystal's structure and ground state.", "Nearly all the compounds of Fr from which the hull is built are copies of like elements' compounds, so a missing competing phase is likelier than usual."], "values": {"band_gap_eV": 7.57, "gap_type": "direct", "valence_top_at": "Γ", "conduction_bottom_at": "Γ", "least_direct_gap_eV": 7.57, "band_gap_with_spin_orbit_eV": 7.53, "least_direct_gap_with_spin_orbit_eV": 7.53}, "structure": {"cell": {"a": 13.908, "b": 7.782, "c": 9.627, "beta": 129.74}, "sites": [["Fr", "4e", 0, 0.1163, 0.25], ["H", "4c", 0.25, 0.25, 0], ["S", "8f", 0.1719, 0.3477, 0.7211], ["O", "8f", 0.0781, 0.2177, 0.6483], ["O", "8f", 0.2197, 0.3847, 0.6301], ["O", "8f", 0.227, 0.1649, 0.0797], ["F", "8f", 0.1043, 0.4803, 0.2053]], "relaxed_in": "r²SCAN", "starting_structure": "a guess, made by putting other elements into another crystal's structure, with its cell estimated from like compounds, by learned potentials and a fit to DFT's volumes"}, "ground_state": {"method": "r²SCAN", "program": "dft", "energy_above_hull_meV_per_atom": 0, "band_gap_eV": 6.44, "band_gap_with_spin_orbit_eV": 6.42, "magnetic_order": "none"}, "notes_on_the_results": {"on_the_method": {"known_error": "In our tests on 19 crystals other than halides to which it gave over 6 eV, HSE06 missed the measured gap, mostly an edge of absorption, by 0.65 eV on average, and was usually too narrow."}}, "run_times": {"this_property": ["HSE06 single point with band energies (24 atoms, 16 k-points, bands at 5 k-points): 24 s on 32 vCPUs (Intel Xeon).", "HSE06 single point (24 atoms, 16 k-points): 14 s on 16 vCPUs (Intel Xeon).", "HSE06+SOC single point (24 atoms, 16 k-points): 8.4 min on 32 vCPUs (Intel Xeon).", "Together these used 4.8 vCPU-hours."]}}